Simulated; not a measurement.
{"material": "amorphous SiO₂/largely crystalline HfO₂ with an oxide layer of Ho, at 10.9×10¹⁴ cations/cm²", "family": "thinner and thicker dipole layers between amorphous silica and largely crystalline hafnia", "design": {"dopant": "Ho", "codopant": null, "share": 50, "cations": 12}, "added_cations_1e14_per_cm2": {"Ho": 10.88}, "method": "Learned potentials made this structure. NEP89 quenched the two films, and PET-MAD relaxed them, and then, with every mass set to 25 u, melted the middle of the stack at 5000 K, held it at 3200 K for 4.5 ps, cooled it to 1400 K in 9 ps and then to 100 K, and relaxed it. r²SCAN in our DFT code at 500 eV (PAW, Γ point, dipole correction) then relaxed it for up to 12 steps, towards 0.12 eV/Å. Atoms tagged 0 stayed where the potentials put them, and those tagged 2 moved as one body. The undoped stacks' and crystalline oxides' values were calculated beforehand in our DFT code, with the same PAW files. A threshold shift is the vacuum step of a blank, which is the same stack with a layer of HfO₂, less this stack's. The learned potential is poor for open 4f shells, so it melted Y in place of Ho, and only the DFT relaxation tells the two apart. There Ho is trivalent, with its 4f electrons held in the core, so their levels are left out of the gap. The blank's layer has as many cations as this one. What HSE06 adds to the blank is taken from a blank with eight. No cell was tested for whether bonds still join the silica to the hafnia.", "check_against_measurements": "At this dose the method failed its check. With La, Al and Y, mean shifts from the blank were 0.37 V off, where predicting no shift gives 0.29, though the three came out in the measured order. From the stack with no layer, which wasn't the check's zero, they were 0.20 V off. The measured values were interpolated or scaled from other doses, and the other elements and quantities are unchecked at this one. No measured shift was compared for Ho.", "limits": "There is no silicon channel, gate metal or fixed charge, and the layer was put at the interface by hand. The potentials have no explicit long-range electrostatics. PET-MAD's energies favour large dipoles more than r²SCAN's do, so it probably exaggerates differences between layers. The slab's free faces can set its gap. The melt's height is fixed by an assumed volume for each oxide, which the added thickness mostly repeats.", "note": "This is one small glass. Its step scatters from glass to glass by 0.6 to 1.2 V, depending on the layer, so only the mean of many is a prediction. A state's shares are as our DFT code divides it among the atoms, and another division would give other shares.", "caution": "Some of these results are doubtful; see the notes after them.", "zero_of_the_shifts": "The blank only adds HfO₂ to HfO₂, which should shift nothing, yet its vacuum step lies 0.41 ± 0.05 V from that of the stack with no layer, for an unknown cause. So the zero of these shifts is unsure by about that much, and those from the blank were mostly more negative than the measured ones.", "threshold_shift_of_all_cells_V": {"mean": -0.715, "standard_error": 0.075, "cells": 128, "mean_from_the_stack_with_no_layer": -0.305}, "r2SCAN": {"vacuum_step_hafnia_less_silica_eV": -1.11, "slab_gap_eV": 4.309, "highest_filled_state_shares": {"O": 0.95, "Si": 0.01, "Hf": 0.02, "Ho": 0.02}, "lowest_empty_state_shares": {"O": 0.52, "Si": 0.03, "Hf": 0.25, "Ho": 0.2}, "threshold_shift_V": -0.828, "largest_force_left_eV_per_angstrom": 0.639, "dopants": {"Ho": {"effective_coordination_number": 5.22, "oxygen_bond_angstrom": 2.241, "share_of_its_oxygens_on_Si": 0.41, "share_of_its_oxygens_on_Hf": 0.57}}, "Si_O_Si_bridges": 40, "oxygens_on_one_Si": 16, "O_O_bonds": 0}, "structure_from_the_learned_potentials": {"cell_angstrom": [10.5, 10.5, 31.0], "elements": "O O Si O O O O Si O O O Si O O O Si O Si Si O O O O O O O Si O Si Si O O O Si O O Si O Si O Si O O O O Si O O Si O Si O O O O Si O O Si O O Si Si O O Si Si O Si Si O O O Hf O Hf O Hf Hf Hf Hf Hf O O O O O Hf O O O O O O O Hf O Hf O Hf O Hf O O Hf O Hf O Hf O O O Hf O O O O Hf O O O O O Hf O Hf Hf O O O Hf O Hf O O O O Hf O Hf O O O O Ho O Ho Ho Ho Ho O O O Ho Ho O O Ho O Ho Ho Ho Ho O O O O O O O O O O O", "tags": "011101100111100111110100110110010101000001100110000011000111101100001101111222121222221211121211222122211122121111222122121211211211111122222121111111111111111111111111111111", "positions_angstrom": [[8.967, 6.445, 8.484], [8.171, 1.307, 13.26], [0.707, 3.159, 12.172], [4.922, 6.66, 10.172], [9.405, 0.626, 8.37], [6.52, 9.288, 14.0], [9.02, 4.91, 10.464], [9.169, 3.607, 6.615], [5.308, 5.463, 5.656], [5.61, 3.172, 13.797], [9.734, 9.829, 13.63], [0.218, 6.708, 15.824], [2.735, 6.674, 11.941], [7.286, 8.563, 8.248], [1.901, 3.538, 7.897], [2.09, 10.393, 11.094], [9.027, 0.051, 11.139], [1.981, 4.29, 9.348], [9.906, 10.345, 9.707], [2.925, 9.468, 10.025], [4.008, 9.13, 7.736], [3.568, 4.692, 9.461], [6.119, 5.39, 8.089], [0.86, 5.498, 9.157], [5.682, 0.324, 11.671], [0.056, 5.127, 15.338], [3.455, 10.267, 8.732], [7.283, 4.568, 12.273], [5.12, 8.452, 14.061], [6.698, 5.622, 6.537], [3.082, 10.198, 5.575], [0.847, 0.386, 10.13], [2.336, 0.606, 7.908], [9.51, 0.663, 12.668], [7.866, 4.524, 6.19], [3.134, 1.14, 11.412], [9.377, 0.523, 6.743], [7.292, 7.122, 6.181], [1.704, 3.716, 6.294], [3.676, 7.601, 5.441], [1.979, 0.696, 6.313], [1.563, 9.474, 12.264], [9.496, 6.393, 12.608], [3.804, 6.419, 7.621], [4.608, 0.813, 9.255], [1.246, 3.954, 14.955], [5.086, 7.843, 12.49], [8.884, 2.026, 6.291], [8.414, 7.812, 9.158], [9.402, 3.874, 8.2], [4.685, 5.792, 8.812], [0.396, 0.261, 6.166], [1.413, 3.488, 10.704], [0.816, 2.552, 15.561], [2.661, 4.949, 5.731], [9.754, 5.168, 9.105], [0.123, 4.007, 5.933], [9.761, 3.778, 12.524], [5.824, 3.843, 12.333], [4.812, 5.192, 12.47], [7.744, 7.709, 10.6], [7.172, 8.71, 6.614], [8.848, 5.032, 12.049], [5.295, 2.84, 11.143], [8.358, 9.813, 6.245], [4.127, 9.036, 6.12], [3.829, 6.07, 6.038], [2.122, 2.226, 5.737], [4.302, 6.594, 11.692], [4.699, 1.297, 10.865], [5.762, 9.239, 5.948], [9.762, 8.772, 9.341], [5.512, 4.325, 19.81], [5.642, 3.735, 17.625], [3.048, 0.508, 16.946], [3.892, 9.306, 24.024], [0.39, 5.425, 25.504], [2.139, 1.469, 25.128], [3.907, 8.292, 20.025], [7.388, 4.062, 24.034], [5.612, 5.682, 21.358], [2.14, 6.722, 25.132], [9.13, 5.472, 23.553], [7.392, 7.87, 25.559], [9.128, 0.221, 23.541], [0.39, 7.868, 25.555], [3.945, 9.501, 21.781], [0.39, 4.059, 24.03], [7.314, 9.449, 21.852], [5.495, 1.734, 19.682], [7.566, 3.482, 18.112], [5.643, 8.192, 23.744], [9.325, 1.781, 19.856], [2.139, 5.471, 23.549], [0.286, 6.82, 21.194], [9.152, 5.678, 21.548], [7.387, 2.617, 25.557], [7.389, 9.308, 24.024], [9.136, 2.946, 23.741], [0.365, 3.077, 20.243], [9.139, 8.192, 23.74], [0.389, 9.307, 24.026], [7.384, 0.175, 25.499], [0.368, 4.348, 21.928], [7.34, 8.302, 20.034], [0.433, 9.545, 21.776], [9.136, 1.471, 25.127], [5.638, 2.945, 23.743], [2.083, 0.407, 21.4], [5.641, 5.474, 23.551], [3.857, 1.527, 21.634], [7.779, 10.478, 16.108], [9.354, 9.518, 15.596], [4.245, 8.619, 17.754], [3.891, 0.172, 25.497], [2.141, 2.942, 23.738], [0.39, 2.615, 25.55], [9.198, 0.365, 21.38], [5.637, 0.222, 23.539], [3.89, 7.866, 25.555], [7.356, 4.39, 21.918], [2.14, 8.192, 23.74], [5.558, 7.067, 19.702], [5.641, 6.721, 25.137], [0.624, 6.619, 17.412], [3.814, 2.998, 20.23], [5.638, 1.468, 25.127], [9.228, 4.581, 19.9], [2.277, 9.63, 19.754], [0.382, 0.174, 25.497], [5.653, 0.396, 21.42], [2.587, 4.6, 15.624], [2.154, 5.818, 21.439], [3.905, 6.872, 21.61], [2.173, 4.37, 20.077], [0.41, 1.576, 21.749], [7.387, 5.425, 25.515], [9.139, 6.722, 25.136], [3.887, 2.614, 25.557], [3.89, 4.058, 24.031], [2.137, 0.219, 23.544], [3.945, 4.343, 21.883], [3.89, 5.424, 25.506], [5.732, 9.64, 19.729], [2.315, 5.081, 17.945], [3.677, 3.098, 18.183], [5.861, 7.021, 17.294], [2.64, 9.067, 16.204], [7.462, 2.993, 20.203], [6.512, 1.094, 14.596], [7.894, 7.045, 18.437], [9.29, 7.498, 15.764], [1.295, 7.535, 14.929], [7.075, 9.257, 11.847], [0.521, 8.356, 19.674], [0.357, 1.568, 12.435], [3.972, 9.45, 14.56], [8.94, 5.028, 17.719], [0.442, 9.996, 16.707], [0.915, 7.523, 12.699], [4.926, 0.487, 17.885], [1.276, 1.584, 17.398], [4.68, 4.996, 14.904], [4.378, 5.474, 17.323], [0.484, 3.612, 18.175], [5.655, 2.04, 16.506], [7.395, 1.41, 21.65], [9.054, 9.4, 19.839], [7.505, 6.835, 21.379], [1.99, 1.805, 19.789], [2.381, 6.949, 19.578], [1.629, 3.812, 13.357], [5.118, 7.162, 15.063], [6.545, 5.04, 16.303]]}, "structure_after_r2SCAN": {"cell_angstrom": [10.5, 10.5, 31.0], "elements": "O O Si O O O O Si O O O Si O O O Si O Si Si O O O O O O O Si O Si Si O O O Si O O Si O Si O Si O O O O Si O O Si O Si O O O O Si O O Si O O Si Si O O Si Si O Si Si O O O Hf O Hf O Hf Hf Hf Hf Hf O O O O O Hf O O O O O O O Hf O Hf O Hf O Hf O O Hf O Hf O Hf O O O Hf O O O O Hf O O O O O Hf O Hf Hf O O O Hf O Hf O O O O Hf O Hf O O O O Ho O Ho Ho Ho Ho O O O Ho Ho O O Ho O Ho Ho Ho Ho O O O O O O O O O O O", "tags": "011101100111100111110100110110010101000001100110000011000111101100001101111222121222221211121211222122211122121111222122121211211211111122222121111111111111111111111111111111", "positions_angstrom": [[8.967, 6.445, 8.484], [8.243, 1.294, 13.3], [0.696, 3.114, 12.104], [4.958, 6.698, 10.114], [9.405, 0.626, 8.37], [6.598, 9.225, 13.811], [9.035, 4.907, 10.464], [9.169, 3.607, 6.615], [5.308, 5.463, 5.656], [5.601, 3.056, 13.544], [9.78, 9.799, 13.693], [0.52, 6.568, 15.74], [2.759, 6.675, 11.807], [7.286, 8.563, 8.248], [1.901, 3.538, 7.897], [2.08, 10.4, 11.096], [9.019, 0.004, 11.159], [1.976, 4.291, 9.338], [9.901, 10.341, 9.711], [2.936, 9.482, 10.032], [4.008, 9.13, 7.736], [3.561, 4.707, 9.466], [6.119, 5.39, 8.089], [0.86, 5.498, 9.157], [5.678, 0.447, 11.743], [0.282, 4.928, 15.426], [3.455, 10.267, 8.732], [7.294, 4.564, 12.223], [5.33, 8.21, 13.996], [6.698, 5.622, 6.537], [3.082, 10.198, 5.575], [0.844, 0.378, 10.117], [2.336, 0.606, 7.908], [9.551, 0.595, 12.703], [7.866, 4.524, 6.19], [3.132, 1.157, 11.4], [9.377, 0.523, 6.743], [7.292, 7.122, 6.181], [1.704, 3.716, 6.294], [3.676, 7.601, 5.441], [1.979, 0.696, 6.313], [1.554, 9.462, 12.244], [9.537, 6.345, 12.636], [3.804, 6.419, 7.621], [4.608, 0.813, 9.255], [1.494, 3.837, 14.811], [5.176, 7.764, 12.387], [8.884, 2.026, 6.291], [8.414, 7.812, 9.158], [9.402, 3.874, 8.2], [4.685, 5.792, 8.812], [0.396, 0.261, 6.166], [1.378, 3.435, 10.629], [1.267, 2.365, 15.337], [2.661, 4.949, 5.731], [9.754, 5.168, 9.105], [0.123, 4.007, 5.933], [9.753, 3.718, 12.488], [5.842, 3.842, 12.143], [4.821, 5.15, 12.34], [7.744, 7.656, 10.589], [7.172, 8.71, 6.614], [8.88, 5.01, 12.048], [5.314, 2.877, 10.934], [8.358, 9.813, 6.245], [4.127, 9.036, 6.12], [3.829, 6.07, 6.038], [2.122, 2.226, 5.737], [4.32, 6.568, 11.613], [4.68, 1.341, 10.833], [5.762, 9.239, 5.948], [9.753, 8.772, 9.337], [5.888, 3.682, 19.418], [5.955, 3.237, 17.278], [3.633, -0.027, 16.859], [4.297, 8.576, 23.639], [0.795, 4.694, 25.119], [2.544, 0.739, 24.742], [4.329, 7.642, 19.657], [7.792, 3.332, 23.649], [6.019, 4.995, 21.008], [2.545, 5.991, 24.747], [9.535, 4.742, 23.167], [7.797, 7.14, 25.173], [9.533, -0.509, 23.156], [0.795, 7.137, 25.169], [4.362, 8.823, 21.395], [0.794, 3.328, 23.644], [7.743, 8.758, 21.507], [5.86, 1.096, 19.208], [7.884, 2.818, 17.68], [6.048, 7.461, 23.358], [9.688, 1.133, 19.5], [2.544, 4.741, 23.163], [0.661, 6.106, 20.796], [9.527, 4.962, 21.174], [7.792, 1.887, 25.171], [7.794, 8.578, 23.639], [9.541, 2.215, 23.355], [0.722, 2.434, 19.87], [9.544, 7.461, 23.355], [0.793, 8.577, 23.64], [7.789, -0.555, 25.113], [0.723, 3.636, 21.557], [7.774, 7.629, 19.754], [0.846, 8.852, 21.404], [9.54, 0.741, 24.741], [6.043, 2.215, 23.357], [2.472, -0.265, 20.999], [6.046, 4.744, 23.165], [4.247, 0.85, 21.208], [7.708, 9.819, 16.327], [9.52, 9.357, 15.666], [4.67, 7.982, 17.518], [4.296, -0.558, 25.112], [2.546, 2.212, 23.352], [0.795, 1.885, 25.164], [9.591, -0.302, 21.0], [6.042, -0.508, 23.153], [4.295, 7.136, 25.169], [7.738, 3.661, 21.531], [2.545, 7.462, 23.355], [6.007, 6.429, 19.376], [6.046, 5.991, 24.752], [1.224, 6.649, 17.217], [4.178, 2.345, 19.816], [6.042, 0.738, 24.742], [9.537, 3.855, 19.538], [2.654, 8.954, 19.364], [0.786, -0.556, 25.112], [6.036, -0.262, 21.03], [2.842, 4.533, 15.391], [2.562, 5.166, 21.105], [4.335, 6.176, 21.271], [2.556, 3.74, 19.76], [0.813, 0.886, 21.357], [7.791, 4.695, 25.129], [9.543, 5.992, 24.751], [4.291, 1.884, 25.171], [4.295, 3.328, 23.646], [2.542, -0.511, 23.159], [4.367, 3.622, 21.503], [4.294, 4.694, 25.121], [6.224, 8.993, 19.377], [2.702, 4.684, 17.713], [3.9, 2.71, 17.768], [6.378, 6.512, 17.05], [2.872, 8.61, 16.312], [7.82, 2.302, 19.784], [6.355, 1.005, 14.126], [8.393, 6.31, 18.183], [9.604, 7.376, 15.723], [1.527, 7.297, 14.709], [7.002, 9.231, 11.702], [0.904, 7.683, 19.323], [0.37, 1.526, 12.402], [4.085, 8.968, 14.585], [9.299, 4.321, 17.381], [0.728, 9.849, 16.575], [0.972, 7.474, 12.629], [5.725, -0.261, 17.414], [1.977, 1.27, 17.06], [4.938, 4.829, 14.771], [4.767, 5.05, 17.036], [0.869, 3.189, 17.873], [5.852, 1.616, 16.11], [7.763, 0.723, 21.239], [9.464, 8.738, 19.485], [7.9, 6.142, 21.085], [2.369, 1.198, 19.395], [2.81, 6.302, 19.293], [1.67, 3.826, 13.193], [5.674, 6.879, 14.859], [6.89, 4.582, 16.01]]}, "notes_on_the_results": {"known_limit": "Where our DFT code holds a lanthanide's 4f shell in the core, it uses pslibrary's PAW files with an added f projector. That projector was set by agreement with VASP, so a repeat in VASP isn't wholly independent. "}, "run_times": ["melt and quench of 2 cells with the learned potential PET-MAD, 64 runs (174 atoms): 2,765 to 5,926 s each on 4 vCPUs (AMD EPYC, Intel Xeon).", "r²SCAN relaxation in our DFT code, 128 runs (174 atoms): 174 to 1,104 s each on 16 vCPUs (AMD EPYC, Intel Xeon).", "HSE06 single point in our DFT code, 4 runs (174 atoms): 585 to 1,023 s each on 16 vCPUs (AMD EPYC, Intel Xeon)."]}